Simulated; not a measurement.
{"formula": "K3EuF7", "space_group": "Cm", "property": "Bader charges", "method": {"name": "r²SCAN, with Bader's analysis of the density", "program": "our DFT code", "known_error": "In our tests on over 100 crystals, our DFT code's and VASP's mean charges of an element differed by 0.01 e in the median, and by about 0.3 e at most, in perchlorates, where our DFT code's match a calculation with all the electrons."}, "notes": ["Sites are numbered by element in the order of the structure's list, and are given only where an element's atoms differ by 0.05 e or more.", "A Bader charge is not an oxidation state: in a salt it's usually smaller, and in an alloy it also counts how the atoms share the space.", "Our own script averages the atoms' charges, and gives any maximum of the density on a bond between two like atoms of a non-metal or metalloid to those atoms.", "The remaining notes are on the crystal's structure and ground state.", "r²SCAN puts Eu's filled 4f levels too high, which narrows the gap of a compound of divalent Eu or closes it, and its volume can be 5% too small. It also binds trivalent Eu too weakly, by about 0.6 eV for each Eu atom beyond its usual error, in our test against measurement.", "Beside the open 4f shell of trivalent Ce, Eu or Yb, the gap in r²SCAN usually opens at the 4f levels, and was 4 to 8 times too narrow in our tests on five oxides.", "r²SCAN can choose the wrong magnetic order, or give one to a crystal that really has none."], "caution": "The crystal's structure or ground state is in some doubt; see the notes after the results.", "structure": {"cell": {"a": 8.701, "b": 8.171, "c": 7.1, "beta": 125.4}, "sites": [["K", "2a", 0, 0, 0], ["K", "4b", -0.0012, 0.2661, 0.521], ["Eu", "2a", 0.4561, 0, 0.9872], ["F", "2a", 0.1362, 0, 0.7584], ["F", "2a", 0.3626, 0, 0.2225], ["F", "2a", 0.6452, 0, 0.8752], ["F", "4b", 0.1223, 0.3081, 0.2377], ["F", "4b", 0.3629, 0.2167, 0.7669]], "relaxed_in": "r²SCAN", "starting_structure": "a calculated one from the Alexandria database"}, "values": {"mean_charges_e": {"K": 0.9, "Eu": 2.46, "F": -0.74}, "charges_of_unlike_sites_e": {"F1": -0.78, "F2": -0.77, "F3": -0.76, "F4": -0.71, "F5": -0.71}, "mean_basin_volumes_Å3": {"K": 19.5, "Eu": 13.7, "F": 16.9}}, "ground_state": {"method": "r²SCAN", "program": "our DFT code", "energy_above_hull_meV_per_atom": 15, "magnetic_order": "ferromagnetic"}, "notes_on_the_results": {"notes": ["The basins leave out 7% of the cell, where the density is under 0.001 electrons per bohr³.", "The remaining notes are on the crystal's structure and ground state.", "Its Eu has a moment of about 6 μB, which marks it as trivalent, or nearly so. The real trivalent ion has no moment in its ground state, since its orbital moment, which is left out here, cancels its spin. r²SCAN also puts its one empty majority-spin 4f level at or just above the Fermi level, which closes any real gap or makes it far too narrow."]}, "run_times": {"this_property": ["Our DFT code, r²SCAN single point with Bader charges (11 atoms, 200 k-points, spin-polarised): 75 s on 16 vCPUs (Intel Xeon)."]}}